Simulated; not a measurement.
{"property": "XPS core-level shifts at a defect", "host": "tetragonal SrTiO₃", "formula": "SrTiO3", "space_group": "I4/mcm", "defect": "La on a site of Sr", "symbol": "La_Sr(+1)", "charge": 1, "series": ["Core-level shifts of the host's atoms around a guest on a site of Sr in tetragonal SrTiO₃"], "method": "Every value is calculated by DFT, and not measured, in the plane-wave PAW program VASP 6.6.1. The cell has 130 sites, on a lattice from r²SCAN in our DFT code, with one mean-value k-point, a cutoff of 410 eV and the PAW files La, O, Sr_sv and Ti_sv. The start is the lowest state of this charge in an earlier search of many sites, shapes and spins, in r²SCAN and HSE06. Its relaxation is in the meta-GGA r²SCAN, as a closed shell. That state's bonds, charges and core levels are used to choose at most three atoms, within 5.5 Å of the defect. On that structure, r²SCAN, the screened hybrid HSE06 and the GGA PBEsol give each one's binding energy as the difference of two total energies (ΔSCF), without and with a whole core hole. Its electron leaves the cell, the valence electrons relax, and the atoms and the other core electrons are held. The hole has no spin, and there is no spin–orbit coupling. Such an energy holds a constant of the PAW file, so only its shift is given, from a reference in the same supercell. Our own code aligns each cell with the perfect one by its far atoms' core levels, and takes out the potential of a charged defect's images, as Kumagai and Oba's point charges (Phys. Rev. B 89, 195205) in the crystal's calculated static permittivity. Bader charges are from critic2, with the smooth valence density summed in the whole density's basins, so they can differ from all-electron ones. The warm-ups start from neutral atoms' density, which in a charged cell draws a harmless warning from VASP's mixer (BRMIX).", "definitions": "A positive shift is to a higher binding energy. It's that between two peaks of one sample, with one Fermi level, in the limit of few defects. A defect that moves the Fermi level also moves all the peaks together, which isn't counted. A charged defect's own potential is counted, with no screening by free carriers or by a nearby defect of the other sign. The initial-state part is from the Kohn–Sham core level in the ground state, and the screening part is the rest, which is negative where the electrons screen the hole better than at the reference. The final state is the one that an SCF with a closed shell reached, and there are no satellites, widths or intensities. Few atoms lie beside a dilute defect, so a shift doesn't show that its peak could be seen. A small v is a vacancy.", "lab_check": "This method missed its lab check, whose mark was a mean miss of 25%. On 36 shifts of a host's atom with one or two known bonds changed, r²SCAN's mean miss was 0.63 eV, or 56% of the measured shifts' mean size (59% in HSE06 and 52% in PBEsol). Of the 34 that were measured at 0.3 eV or more, it gave 33 the right sign and 1 almost no shift, but it gave the smaller shift of Si–H in silicon the wrong sign. All are lines of O, C, Si, Ge or As, so no metal's line was checked, and none was measured at a lone defect in a bulk crystal. They are of the same bond at a surface, at an interface or in a film, where its strain, screening and charge differ. Our shift was too large in 13 of the 14 where our defect was charged (mostly O–H), and too small in 15 of the 22 where it was neutral. On 6 shifts between two forms of a guest, mostly in heavily doped or implanted samples, r²SCAN's mean miss was 2.55 eV (89%), with every sign right. Most of that miss is from two shifts in SiO₂ between forms of opposite charge, which it made about 2.5 times too large.", "known_error": "In our tests in r²SCAN, a cell about twice as large moved 35 shifts at 16 charged defects by a mean 0.02 eV (1.5% of their mean size) and at most 0.08, and 12 shifts at 6 neutral ones by a mean 0.04 eV (6%) and at most 0.15, at a deep defect in silicon. A cutoff of 600 eV with harder PAW files for the light elements moved 20 shifts by a mean 0.01 eV (0.7%). Like atoms' core levels in the perfect cells differ by up to 0.04 eV, and mostly by under 0.01, so a shift of under 0.1 eV means little. Searching 61 defects again, with three times the random moves, found a lower state at 7 of their 183 stable charges (4%).", "notes": ["A list of an atom's neighbours stops at twelve or fourteen, and may skip mere contacts, so more atoms can lie within its range of lengths.", "La's own line isn't given, as charge that falls into its 4f shell splits that line."], "lines": [{"line": "O 1s", "atom": "O3", "which": "the O whose bonds the defect changes most, or one of several such, which is on or near a site of its own, 2.6 Å from the nearest part of the defect", "neighbours_in_r²SCAN": "2 Ti at 1.96 to 1.99 Å, 1 La at 2.58 Å and 3 Sr at 2.73 to 2.97 Å", "Bader_charge_in_r²SCAN_e": -1.31, "against": "the line of O on the same kind of site in the perfect crystal", "shift_eV": {"r²SCAN": 0.04, "HSE06": 0.06, "PBEsol": 0.04}, "shift_from_the_mean_line_of_all_its_sites_eV": {"r²SCAN": 0.04, "HSE06": 0.05, "PBEsol": 0.04}, "agreement_between_methods": "The three methods agree that it's within 0.1 eV of zero. They span 0.02 eV.", "parts_in_r²SCAN_eV": {"initial_state": 0.05, "screening": -0.01}, "alignment_and_images_included_in_r²SCAN_eV": 0.13, "reference_sites_in_r²SCAN": [{"is_this_atom's": true, "share": 0.67, "neighbours": "2 Ti at 1.96 Å and 4 Sr at 2.67 to 2.85 Å", "Bader_charge_e": -1.31, "shift_from_the_mean_eV": 0.0}, {"share": 0.33, "neighbours": "2 Ti at 1.96 Å and 4 Sr at 2.76 Å", "Bader_charge_e": -1.31, "shift_from_the_mean_eV": 0.01}]}, {"line": "Sr 3d", "atom": "Sr17", "which": "of the Sr at and around the defect, the one with the largest initial-state shift, which is on or near a site of its own, 3.9 Å from the nearest part of the defect", "neighbours_in_r²SCAN": "12 O at 2.64 to 2.90 Å", "Bader_charge_in_r²SCAN_e": 1.63, "against": "the line of Sr in the perfect crystal", "shift_eV": {"r²SCAN": -0.07, "HSE06": -0.07, "PBEsol": -0.07}, "agreement_between_methods": "The three methods agree that it's within 0.1 eV of zero. They span 0.00 eV.", "parts_in_r²SCAN_eV": {"initial_state": -0.08, "screening": 0.01}, "alignment_and_images_included_in_r²SCAN_eV": 0.13, "reference_sites_in_r²SCAN": [{"neighbours": "12 O at 2.67 to 2.85 Å", "Bader_charge_e": 1.63}]}], "structure_in_r²SCAN": {"shape": "One La lies on a 12-fold site of Sr, with 12 O at 2.56 to 2.87 Å.", "largest_force_eV_per_Å": 0.03, "triplet_above_the_closed_shell_at_this_structure_and_k_point_eV": 2.62, "nearest_and_most_shifted_atoms": {"columns": "atom, x, y and z (Å from the defect's middle), Bader charge (e), and initial-state shift (eV; O 1s, Sr 3d and Ti 2p) from its own site in the perfect crystal, or for one of the defect's own atoms from its reference", "rows": ["La1 0.000 0.000 0.000 +2.18 –", "O2 1.281 -1.309 1.793 -1.31 +0.05", "O3 1.277 1.245 -1.858 -1.31 +0.05", "O4 -2.580 -0.022 -0.029 -1.31 +0.04", "O5 -1.283 1.253 1.975 -1.30 +0.03", "O6 -0.119 2.667 -0.030 -1.31 +0.00", "O7 1.421 1.390 1.807 -1.30 +0.03", "O8 -1.292 -1.319 -2.031 -1.30 +0.04", "O9 -0.111 -2.751 -0.030 -1.31 +0.02", "O10 1.429 -1.459 -1.876 -1.30 +0.03", "O11 2.849 -0.030 -0.031 -1.30 +0.00", "O12 -1.433 -1.462 1.983 -1.30 +0.00", "O13 -1.434 1.402 -2.055 -1.30 +0.00", "Ti14 0.002 2.763 1.962 +2.29 -0.04", "Ti15 -2.770 -0.010 1.964 +2.29 -0.03", "Ti16 0.000 2.766 -1.971 +2.29 -0.03", "Sr17 -2.764 2.759 -0.013 +1.63 -0.08", "Sr18 2.771 2.755 -0.006 +1.63 -0.07", "Sr19 -2.763 -2.776 -0.003 +1.63 -0.07", "Sr20 2.766 -2.774 -0.005 +1.63 -0.07", "Sr21 -0.002 -0.013 3.918 +1.63 -0.07", "Sr22 0.000 -0.006 -3.927 +1.63 -0.07", "O23 4.191 1.293 2.002 -1.30 +0.05"]}, "primitive_cell_Å": ["-5.5178 0.0000 0.0000", "0.0000 -5.5178 0.0000", "2.7589 2.7589 3.9129"], "supercell_matrix": [[-2, 1, 0], [-1, -1, 1], [2, 1, 3]], "nearest_image_Å": 12.3}, "run_times": ["r²SCAN relaxation in VASP, with core levels and a triplet's single point (130 atoms): 1,709 s on 16 vCPUs (AMD EPYC).", "r²SCAN relaxation of the perfect cell in VASP, with core levels and Bader charges (130 atoms): 259 s on 16 vCPUs (AMD EPYC).", "r²SCAN single point in VASP, and its Bader charges in critic2, 2 runs (130 atoms): 265 to 336 s each on 16 vCPUs (AMD EPYC).", "r²SCAN single points without a core hole and with each, in VASP, from a semilocal warm-up, 3 runs (130 atoms): 279 to 605 s each on 16 vCPUs (AMD EPYC).", "HSE06 single point without a core hole, in VASP, from a semilocal warm-up, 2 runs (130 atoms): 1,361 to 1,431 s each on 16 vCPUs (AMD EPYC).", "HSE06 single point with a core hole, in VASP, from a semilocal warm-up, 5 runs (130 atoms): 908 to 1,613 s each on 16 vCPUs (AMD EPYC).", "PBEsol single points without a core hole and with each, in VASP, from a semilocal warm-up, 3 runs (130 atoms): 173 to 526 s each on 16 vCPUs (AMD EPYC).", "PBEsol single point without a core hole, in VASP, from a semilocal warm-up (130 atoms): 203 s on 16 vCPUs (AMD EPYC)."]}